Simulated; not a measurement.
{"material": "amorphous SiO₂/largely crystalline HfO₂ with an oxide layer of Po, at 3.6×10¹⁴ cations/cm²", "family": "thinner and thicker dipole layers between amorphous silica and largely crystalline hafnia", "design": {"dopant": "Po", "codopant": null, "share": 50, "cations": 4}, "added_cations_1e14_per_cm2": {"Po": 3.63}, "method": "Learned potentials made this structure. NEP89 quenched the two films, and PET-MAD relaxed them, and then, with every mass set to 25 u, melted the middle of the stack at 5000 K, held it at 3200 K for 4.5 ps, cooled it to 1400 K in 9 ps and then to 100 K, and relaxed it. r²SCAN at 500 eV (PAW, Γ point, dipole correction) then relaxed it for up to 12 steps, towards 0.12 eV/Å. Atoms tagged 0 stayed where the potentials put them, and those tagged 2 moved as one body. The undoped stacks' and crystalline oxides' values were calculated beforehand in the DFT code, with the same PAW files. A threshold shift is the vacuum step of a blank, which is the same stack with a layer of HfO₂, less this stack's. The blank's layer has as many cations as this one. What HSE06 adds to the blank is taken from a blank with eight. No cell was tested for whether bonds still join the silica to the hafnia.", "check_against_measurements": "At this dose the method failed its check. With La, Al and Y, mean shifts from the blank were 0.165 V off, where predicting no shift gives 0.166, though the three came out in the measured order. From the stack with no layer, which wasn't the check's zero, they were 0.05 V off. The measured values were interpolated or scaled from other doses, and the other elements and quantities are unchecked at this one. No measured shift was compared for Po.", "limits": "There is no silicon channel, gate metal or fixed charge, and the layer was put at the interface by hand. The potentials have no explicit long-range electrostatics. PET-MAD's energies favour large dipoles more than r²SCAN's do, so it probably exaggerates differences between layers. The slab's free faces can set its gap. The melt's height is fixed by an assumed volume for each oxide, which the added thickness mostly repeats.", "note": "This is one small glass. Its step scatters from glass to glass by 0.6 to 1.2 V, depending on the layer, so only the mean of many is a prediction. A state's shares are as the DFT code divides it among the atoms, and another division would give other shares.", "zero_of_the_shifts": "The blank only adds HfO₂ to HfO₂, which should shift nothing, yet its vacuum step lies 0.21 ± 0.05 V from that of the stack with no layer, for an unknown cause. So the zero of these shifts is unsure by about that much, and those from the blank were mostly more negative than the measured ones.", "threshold_shift_of_all_cells_V": {"mean": -0.795, "standard_error": 0.072, "cells": 125, "mean_from_the_stack_with_no_layer": -0.567}, "r2SCAN": {"vacuum_step_hafnia_less_silica_eV": -1.031, "slab_gap_eV": 3.152, "highest_filled_state_shares": {"O": 0.95, "Si": 0.01, "Hf": 0.04, "Po": 0.0}, "lowest_empty_state_shares": {"O": 0.45, "Si": 0.01, "Hf": 0.09, "Po": 0.45}, "threshold_shift_V": -0.197, "largest_force_left_eV_per_angstrom": 0.067, "dopants": {"Po": {"effective_coordination_number": 4.42, "oxygen_bond_angstrom": 2.132, "share_of_its_oxygens_on_Si": 0.28, "share_of_its_oxygens_on_Hf": 0.89}}, "Si_O_Si_bridges": 43, "oxygens_on_one_Si": 10, "O_O_bonds": 0}, "structure_from_the_learned_potentials": {"cell_angstrom": [10.5, 10.5, 28.0], "elements": "O Si Si O O O Si O O O O Si O Si Si O Si Si O O O Si Si O O O O O O O O O Si O O O Si Si O O O Si O O O O Si O Si O Si O O O O Si O O Si Si O O Si Si O O Si O Si O O O Hf O O Hf O O Hf O O O Hf Hf Hf O O Hf O O Hf O O Hf O O O Hf O O O O O O Hf Hf O O O O O O O O O O O Hf Hf O O O O O O Hf Hf O O Hf O O Hf Hf Hf O O O O Hf O Hf Hf Hf O O O O O O O Po Po Po Po O", "tags": "110111100111101011111011101101111001010000000011000001100111110010010000122122112221122122111222111111122111211212221221112122122211222221111221111111111111", "positions_angstrom": [[1.578, 2.835, 9.764], [2.035, 8.057, 9.279], [0.545, 3.571, 8.76], [0.837, 8.185, 10.346], [9.946, 4.301, 9.87], [9.694, 1.049, 13.024], [4.128, 8.486, 13.866], [4.433, 6.752, 5.174], [5.133, 9.379, 5.669], [9.622, 0.112, 10.602], [4.856, 5.495, 9.423], [8.499, 4.285, 10.696], [7.206, 10.35, 14.494], [8.955, 9.348, 6.81], [7.904, 7.09, 10.95], [5.259, 4.156, 5.229], [2.106, 6.302, 13.664], [0.19, 7.942, 11.82], [3.356, 5.362, 13.162], [3.346, 2.74, 11.86], [8.551, 3.18, 11.858], [8.358, 6.497, 8.064], [4.932, 8.592, 10.843], [5.435, 3.678, 15.514], [1.434, 0.969, 11.555], [4.256, 7.725, 7.611], [8.734, 6.808, 9.575], [8.234, 2.311, 14.967], [6.817, 6.023, 7.987], [3.961, 10.096, 14.127], [0.994, 6.73, 12.533], [9.049, 7.912, 11.796], [6.262, 0.062, 9.238], [9.848, 2.943, 7.786], [9.446, 10.3, 8.024], [7.984, 5.598, 11.579], [4.066, 5.213, 5.608], [1.807, 2.554, 11.386], [5.896, 3.523, 7.64], [5.955, 1.586, 5.714], [10.474, 4.151, 5.497], [6.244, 3.152, 6.094], [1.408, 8.662, 7.847], [2.59, 8.597, 5.606], [10.284, 9.016, 5.884], [8.441, 7.936, 7.384], [10.379, 5.512, 15.46], [7.429, 1.237, 9.389], [6.064, 0.06, 6.328], [7.864, 3.404, 5.907], [1.165, 8.214, 6.314], [2.559, 4.74, 5.16], [1.379, 4.453, 7.663], [7.449, 9.406, 9.306], [4.421, 8.269, 12.313], [1.242, 4.994, 6.111], [0.971, 6.608, 6.143], [2.391, 6.493, 9.022], [0.048, 0.244, 11.911], [8.618, 0.067, 9.37], [5.316, 10.146, 10.481], [7.222, 4.089, 9.702], [9.262, 3.897, 6.572], [3.867, 6.323, 8.4], [3.518, 8.474, 9.957], [5.434, 0.229, 7.828], [4.122, 8.143, 6.013], [1.959, 6.745, 17.296], [6.134, 4.733, 8.701], [9.126, 5.378, 7.214], [7.634, 10.082, 6.171], [3.843, 5.244, 7.206], [4.189, 2.552, 17.083], [5.525, 7.713, 21.024], [5.524, 10.436, 20.83], [0.021, 2.535, 17.556], [9.024, 7.713, 21.022], [7.276, 5.227, 22.785], [0.437, 7.886, 17.43], [7.293, 0.58, 19.236], [9.027, 10.436, 20.83], [0.274, 2.786, 22.835], [9.024, 3.934, 22.412], [9.075, 5.051, 18.654], [7.154, 3.238, 16.535], [3.773, 5.227, 22.785], [9.022, 2.462, 21.022], [9.688, 3.154, 13.455], [3.774, 8.035, 22.837], [7.274, 2.785, 22.84], [9.1, 10.192, 18.775], [0.207, 1.163, 19.146], [3.738, 9.344, 18.873], [9.026, 9.183, 22.414], [0.275, 8.035, 22.836], [0.275, 10.478, 22.787], [3.838, 0.418, 16.534], [1.949, 5.299, 18.63], [6.349, 7.664, 10.82], [0.012, 4.623, 16.824], [1.966, 1.73, 17.198], [8.588, 3.168, 18.04], [6.199, 9.257, 17.202], [0.273, 5.228, 22.785], [2.025, 3.933, 22.411], [5.558, 10.195, 15.54], [5.542, 6.639, 17.191], [3.696, 6.257, 19.307], [7.274, 10.476, 22.787], [1.373, 9.661, 16.717], [3.362, 4.184, 17.802], [9.026, 5.187, 20.827], [3.934, 1.427, 19.018], [2.025, 10.436, 20.83], [5.525, 5.187, 20.829], [5.525, 2.462, 21.024], [5.389, 8.204, 14.842], [5.525, 3.934, 22.412], [7.274, 6.598, 21.311], [7.865, 5.285, 16.846], [7.3, 6.058, 19.24], [0.076, 6.457, 19.058], [2.025, 2.461, 21.022], [5.82, 3.527, 18.096], [3.774, 2.786, 22.838], [3.774, 1.347, 21.313], [5.378, 5.374, 18.691], [7.275, 8.035, 22.839], [2.023, 5.187, 20.828], [2.025, 9.183, 22.412], [0.442, 3.854, 19.034], [0.474, 9.185, 18.995], [0.274, 6.597, 21.311], [5.525, 9.183, 22.414], [0.273, 1.347, 21.312], [2.024, 7.713, 21.02], [3.774, 10.477, 22.788], [3.233, 2.59, 14.974], [9.958, 7.035, 15.833], [2.131, 10.426, 18.624], [8.746, 8.406, 17.768], [7.274, 1.347, 21.313], [3.774, 6.598, 21.311], [5.387, 10.479, 18.684], [0.85, 3.372, 12.393], [2.776, 7.673, 14.223], [1.369, 5.467, 14.8], [9.207, 0.825, 17.124], [0.214, 2.042, 15.29], [6.039, 1.39, 16.823], [9.382, 4.857, 14.381], [2.109, 0.663, 15.319], [7.228, 7.37, 16.457], [4.317, 3.593, 13.546], [9.092, 0.395, 15.048], [0.452, 9.339, 12.621]]}, "structure_after_r2SCAN": {"cell_angstrom": [10.5, 10.5, 28.0], "elements": "O Si Si O O O Si O O O O Si O Si Si O Si Si O O O Si Si O O O O O O O O O Si O O O Si Si O O O Si O O O O Si O Si O Si O O O O Si O O Si Si O O Si Si O O Si O Si O O O Hf O O Hf O O Hf O O O Hf Hf Hf O O Hf O O Hf O O Hf O O O Hf O O O O O O Hf Hf O O O O O O O O O O O Hf Hf O O O O O O Hf Hf O O Hf O O Hf Hf Hf O O O O Hf O Hf Hf Hf O O O O O O O Po Po Po Po O", "tags": "110111100111101011111011101101111001010000000011000001100111110010010000122122112221122122111222111111122111211212221221112122122211222221111221111111111111", "positions_angstrom": [[1.542, 2.86, 9.801], [2.024, 8.095, 9.289], [0.545, 3.571, 8.76], [0.808, 8.281, 10.333], [9.932, 4.344, 9.844], [9.612, 1.226, 13.097], [3.939, 8.778, 13.852], [4.433, 6.752, 5.174], [5.133, 9.379, 5.669], [9.602, 0.304, 10.599], [4.853, 5.491, 9.418], [8.49, 4.357, 10.683], [6.853, 10.796, 14.475], [8.955, 9.348, 6.81], [7.833, 7.165, 10.913], [5.259, 4.156, 5.229], [1.948, 6.523, 13.682], [0.088, 8.088, 11.781], [3.188, 5.563, 13.212], [3.285, 2.919, 11.877], [8.546, 3.274, 11.862], [8.358, 6.497, 8.064], [4.884, 8.702, 10.848], [5.167, 4.166, 15.476], [1.36, 1.126, 11.698], [4.256, 7.725, 7.611], [8.711, 6.837, 9.571], [7.982, 2.698, 14.948], [6.817, 6.023, 7.987], [3.672, 10.37, 14.12], [0.849, 6.87, 12.52], [8.95, 8.044, 11.73], [6.268, 0.11, 9.229], [9.848, 2.943, 7.786], [9.446, 10.3, 8.024], [7.929, 5.676, 11.548], [4.066, 5.213, 5.608], [1.75, 2.692, 11.442], [5.896, 3.523, 7.64], [5.955, 1.586, 5.714], [10.474, 4.151, 5.497], [6.244, 3.152, 6.094], [1.408, 8.662, 7.847], [2.59, 8.597, 5.606], [10.284, 9.016, 5.884], [8.441, 7.936, 7.384], [10.148, 5.862, 15.422], [7.423, 1.296, 9.313], [6.064, 0.06, 6.328], [7.864, 3.404, 5.907], [1.165, 8.214, 6.314], [2.559, 4.74, 5.16], [1.379, 4.453, 7.663], [7.465, 9.46, 9.353], [4.387, 8.508, 12.343], [1.242, 4.994, 6.111], [0.971, 6.608, 6.143], [2.407, 6.527, 9.059], [-0.054, 0.418, 11.971], [8.621, 0.141, 9.355], [5.305, 10.241, 10.467], [7.211, 4.102, 9.71], [9.262, 3.897, 6.572], [3.867, 6.323, 8.4], [3.487, 8.558, 9.957], [5.434, 0.229, 7.828], [4.122, 8.143, 6.013], [1.624, 7.172, 17.288], [6.134, 4.733, 8.701], [9.126, 5.378, 7.214], [7.634, 10.082, 6.171], [3.843, 5.244, 7.206], [3.854, 2.938, 17.094], [5.177, 8.132, 21.011], [5.176, 10.855, 20.817], [-0.299, 2.933, 17.557], [8.676, 8.131, 21.009], [6.928, 5.645, 22.772], [0.085, 8.288, 17.38], [6.946, 0.967, 19.205], [8.679, 10.855, 20.818], [-0.074, 3.204, 22.822], [8.676, 4.352, 22.399], [8.739, 5.447, 18.655], [6.843, 3.649, 16.52], [3.426, 5.646, 22.772], [8.675, 2.881, 21.009], [9.631, 3.398, 13.492], [3.426, 8.454, 22.824], [6.926, 3.204, 22.828], [8.759, 10.589, 18.771], [-0.126, 1.564, 19.137], [3.378, 9.74, 18.898], [8.678, 9.601, 22.401], [-0.073, 8.454, 22.824], [-0.073, 10.896, 22.775], [3.51, 0.763, 16.563], [1.623, 5.726, 18.622], [6.266, 7.724, 10.809], [-0.303, 4.986, 16.798], [1.656, 2.122, 17.197], [8.268, 3.568, 18.022], [5.858, 9.654, 17.197], [-0.074, 5.646, 22.772], [1.677, 4.351, 22.399], [5.212, 10.585, 15.539], [5.172, 7.008, 17.178], [3.356, 6.668, 19.289], [6.926, 10.894, 22.774], [1.006, 10.07, 16.664], [3.025, 4.582, 17.794], [8.678, 5.605, 20.815], [3.612, 1.827, 18.995], [1.677, 10.854, 20.817], [5.177, 5.606, 20.816], [5.177, 2.881, 21.012], [5.178, 8.552, 14.874], [5.177, 4.352, 22.399], [6.926, 7.017, 21.299], [7.546, 5.678, 16.799], [6.954, 6.488, 19.195], [-0.279, 6.862, 19.006], [1.677, 2.88, 21.01], [5.49, 3.918, 18.062], [3.427, 3.205, 22.825], [3.426, 1.765, 21.3], [5.022, 5.759, 18.69], [6.927, 8.453, 22.826], [1.676, 5.605, 20.816], [1.677, 9.601, 22.4], [0.104, 4.262, 19.029], [0.137, 9.58, 18.965], [-0.074, 7.016, 21.298], [5.178, 9.602, 22.401], [-0.075, 1.766, 21.299], [1.676, 8.132, 21.008], [3.426, 10.895, 22.776], [3.059, 2.877, 14.957], [9.684, 7.38, 15.76], [1.781, 10.815, 18.627], [8.409, 8.837, 17.702], [6.926, 1.766, 21.301], [3.426, 7.017, 21.298], [5.036, 10.845, 18.689], [0.804, 3.56, 12.431], [2.608, 7.922, 14.159], [1.184, 5.779, 14.865], [8.88, 1.22, 17.116], [-0.024, 2.386, 15.293], [5.705, 1.806, 16.735], [9.247, 5.152, 14.29], [1.797, 1.034, 15.34], [6.854, 7.731, 16.479], [4.194, 3.85, 13.554], [8.713, 0.771, 15.076], [0.313, 9.473, 12.607]]}, "run_times": ["melt and quench of 2 cells with the learned potential PET-MAD, 64 runs (156 atoms): 1,996 to 5,693 s each on 4 vCPUs (AMD EPYC, Intel Xeon).", "r²SCAN relaxation, 128 runs (156 atoms): 351 to 2,498 s each on 16 vCPUs (AMD EPYC, Intel Xeon).", "HSE06 single point, 4 runs (156 atoms): 860 to 1,402 s each on 16 vCPUs (AMD EPYC, Intel Xeon)."]}